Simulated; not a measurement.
{"property": "formation energy and charge levels of a defect in a 2D semiconductor or insulator", "host": "monolayer phosphorene (black phosphorus)", "formula": "P", "defect": "S on a site of P beside a vacancy on a site of P in the same plane of atoms", "symbol": "S_P–v_P", "series": ["Atoms on a site of P, beside a vacancy on a site of P in the same plane of atoms, in monolayer phosphorene, with what is put in changing", "Monolayers with S on the site of an atom beside a vacancy on the site of an atom in the same plane of atoms, with the host changing"], "method": "Plane-wave PAW DFT in our DFT code, on a free-standing monolayer that repeats only in its plane, with no symmetry and no vibrations. r²SCAN+rVV10 made 79 rough relaxations in a cell of 48 sites at one k-point, from different sites, remade bonds, random moves and net spins, and from the lowest neutral shapes among 120 relaxations in a learned potential. The search had no starts from the learned potential PET-MAD. In 3,051 other cases its starts gave a neutral form over 0.1 eV (4% of a typical gap) below the other first starts' in 1.0%, and such a form of another defect in 2.4%. That test covered only neutral states. r²SCAN+rVV10 relaxed the lowest few at each charge in the main cell of 144 sites at Γ, and HSE06, which has no dispersion here, relaxed the lowest few of those, and each charge's shape at the next. r²SCAN+rVV10 also tried HSE06's lowest. rev-vdW-DF2 relaxed only r²SCAN+rVV10's lowest, or failing that HSE06's. Each of these three functionals has its own lattice, which is held. Forces were brought under 0.025 eV/Å. The charges from −2 to +2 were tried. The screened hybrid is a single point on HSE06's structure. It is r²SCAN with a share of exact exchange that follows the sheet's calculated screening, from 7% at short range to 100% at long range. Spin–orbit coupling is only in the values that name it, which are single points with any moment along the normal. Each listed charge's lowest state in the main cell was tested by our DFT code's search for lower electronic states. A charged cell is corrected to a lone defect by our own form of the dielectric-slab correction (after Komsa and others, Phys. Rev. X 4, 031044), with r²SCAN+rVV10's static polarisabilities and the far atoms' potentials.", "lab_check_and_known_error": "This kind missed its lab check for levels, sites and ionisation energies, and passed it for the type of doping. The levels were measured by tunnelling in Mo and W dichalcogenides on substrates, while these sheets are free, and are themselves uncertain by 0.1 to 0.35 eV. With spin–orbit shifts added, HSE06's one-electron levels missed 21 measured depths by 0.30 eV on average (14% of the gap, against a mark of 10%), mostly by being shallower, and ordered 87% of clearly different pairs rightly. Its charge transition levels missed 12 by 0.29 eV (15%), the screened hybrid's by 0.27 (14%), and both ordered only 55% rightly. HSE06 had the measured type of doping in 24 of 26 cases, and the site, shape or spin in 10 of 14, some of them measured on thicker crystals, and two hosts' ionisation energies missed by 3% on average. Before doubtful measurements were set aside those were 25 of 29, 10 of 15 and, for three hosts, 6%. No formation energy was checked against a measurement. In r²SCAN+rVV10, and mostly in Mo and W dichalcogenides, a cell about twice as large moved formation energies and levels by 0.02 eV on average (under 1% of the mean energy or gap), though a shallow carrier's can move by 0.2. In that functional VASP repeated 49 formation energies to 0.02 eV on average (0.7% of their mean size), and 99 levels to under 0.01 eV (0.3% of the gap). In 59 cases from across this kind, a search with three times the starts found an HSE06 state that was over 0.1 eV lower (4% of a typical gap) at 10 of 195 charges, by up to 0.85 eV, though at none in a Mo or W dichalcogenide.", "definitions": "A defect counts as named while its guests stay near their sites and no other atom leaves its own by most of a bond. Other defects of the same atoms, such as swaps, weren't searched in full. Charge transition levels are thermodynamic, between the lowest shapes and spins found at each charge, and include the weakly screened energy of charging a sheet in vacuum. Of the band gaps, only the screened hybrid's and G₀W₀'s have that energy too, so a level just beyond another method's edge (a negative depth) can be inside a free sheet's gap. The screened hybrid's depths can be a few tenths of an eV too large, as its gap is mostly wider than G₀W₀'s and lacks spin–orbit coupling. A substrate or a dielectric would narrow the gap, and make donors and acceptors shallower. A carrier spreads over the cell if its mean weight on the outer half of the atoms is over 60% of that on all. A charge that is only such a carrier isn't counted, and a method that doesn't hold a charge has no value for its levels. A defect that is positive at mid-gap acts as a donor, and one that is negative as an acceptor, while a neutral one may still be a deep trap. There two charges are given where a level lies within 0.1 eV, and a neutral defect's spread carrier counts as given up. The screening length is 2π times the in-plane polarisability. One-electron levels are Kohn–Sham eigenvalues above that method's valence band, aligned by the far atoms with no charge correction. They're among the ten bands on either side of the last filled one, less those that spread over the cell. Without spin or spin–orbit coupling each holds two electrons. HSE06's solid reservoirs have r²SCAN+rVV10's cells, which are scaled to its own minimum unless they hold layers, chains or molecules. In a limit that is rich in one of the host's elements, the monolayer sets the other's, and no further compound is considered. A method in which the monolayer is unstable against its elements has no such limits. Heights count from the bent sheet, and nearest atoms are in Å from the defect's middle, with z along the normal. Moments are Hirshfeld's. A small v is a vacancy.", "notes": ["At the charge +2, r²SCAN+rVV10 didn't hold a further hole at the defect.", "At the charge +1, r²SCAN+rVV10 didn't hold a further hole at the defect.", "At the charge -2, r²SCAN+rVV10 didn't hold a further electron at the defect.", "In the screened hybrid the charge -1 is stable over less than 0.15 eV, which is within the method's error."], "host_values": {"lattice_constants_Å": {"HSE06": [3.284, 4.583], "r²SCAN+rVV10": [3.288, 4.587], "rev-vdW-DF2": [3.309, 4.541]}, "bonds_in_HSE06_Å": {"P–P": [2.2, 2.23]}, "band_gap_eV": {"HSE06": 1.6, "screened hybrid": 2.15, "r²SCAN+rVV10": 1.03, "rev-vdW-DF2": 0.78, "r²SCAN+rVV10 with spin–orbit coupling": 1.03, "G₀W₀ from r²SCAN, on HSE06's structure": 2.18}, "valence_band_from_the_vacuum_eV": {"HSE06": -5.46, "screened hybrid": -5.76, "r²SCAN+rVV10": -5.2, "rev-vdW-DF2": -5.16, "r²SCAN+rVV10 with spin–orbit coupling": -5.2}, "static_screening_length_in_r²SCAN+rVV10_Å": 32.4}, "formation_energy_when_neutral_eV": {"from α-S and black P": {"HSE06": 0.62, "r²SCAN+rVV10": 0.56, "rev-vdW-DF2": 0.45}, "with P from the monolayer itself": {"HSE06": 0.64, "r²SCAN+rVV10": 0.75, "rev-vdW-DF2": 0.65}}, "energy_to_part_it_into_its_two_neutral_defects_eV": {"HSE06": 2.13, "r²SCAN+rVV10": 1.96, "rev-vdW-DF2": 1.82}, "charge_with_the_Fermi_level_at_mid_gap": {"HSE06": "0", "screened hybrid": "0", "r²SCAN+rVV10": "0", "rev-vdW-DF2": "0"}, "charges_stable_within_the_gap": {"HSE06": [0], "screened hybrid": [0, -1]}, "charge_transition_levels": [{"transition": "(0/-1)", "caution": "Some of these results are doubtful; see the notes after them.", "from_the_vacuum_eV": {"HSE06": -3.5, "screened hybrid": -3.64, "r²SCAN+rVV10": -3.69, "r²SCAN+rVV10 with spin–orbit coupling": -3.69}, "above_the_valence_band_eV": {"HSE06": 1.96, "screened hybrid": 2.12, "r²SCAN+rVV10": 1.51, "r²SCAN+rVV10 with spin–orbit coupling": 1.51}, "below_the_conduction_band_eV": {"HSE06": -0.36, "screened hybrid": 0.03, "r²SCAN+rVV10": -0.48, "r²SCAN+rVV10 with spin–orbit coupling": -0.48}, "notes_on_the_results": {"caution": ["At the charge -1 the carrier is lower when spread over the cell in r²SCAN+rVV10, where a higher state that holds it is counted."]}}], "agreement_of_the_methods": "HSE06, r²SCAN+rVV10 and rev-vdW-DF2 agree on the sign of the formation energy from the elements, and span 0.17 eV, or 27% of the largest. HSE06, screened hybrid, r²SCAN+rVV10 and rev-vdW-DF2 agree on its charge at mid-gap. From the vacuum, the 3 functionals' (0/-1) levels span 0.19 eV, or 12% of HSE06's gap.", "states": [{"charge": 0, "method": "HSE06", "net_spin_μB": 0, "structure": "One P lies 0.42 Å inwards and 0.79 Å sideways from a site of P, with 3 P at 2.22, 2.27 and 2.34 Å. One S lies 0.18 Å sideways from a site of P, with 2 P at 2.11 and 2.15 Å. A site of P is empty. The sheet bends by 0.3 Å across the cell.", "Bader_charges_e": ["P +0.04", "S -0.65"], "one_electron_levels_in_the_gap_eV": {"HSE06": [], "r²SCAN+rVV10 with spin–orbit coupling": []}, "nearest_atoms": ["P 1.45 0.03 0.49", "S -1.60 -0.82 1.04", "P -3.18 0.59 1.15", "P -1.63 -1.53 -0.99", "P 3.42 1.03 0.62", "P 0.46 1.47 -1.07", "P 1.68 -1.42 -1.25", "P -1.29 2.81 -0.81", "P 4.95 -0.55 0.81", "P -3.02 1.45 -0.89", "P -4.88 -0.80 1.02", "P 0.10 -3.74 1.00", "P 3.57 1.84 -1.43", "P -1.36 3.82 1.17", "P 3.36 -3.70 0.99", "P -3.22 -3.82 1.00", "P 0.07 -2.92 -1.07"]}, {"charge": -1, "method": "HSE06", "net_spin_μB": 1, "structure": "One S lies 0.12 Å sideways from a site of P, with 2 P at 2.11 and 2.15 Å. A site of P is empty, and around it P–P is 2.90 Å, against 3.50 Å in the perfect sheet. The two sites are 2.20 Å apart, in one plane of atoms. The sheet bends by 0.1 Å across the cell.", "largest_moments_μB": ["P 0.28", "P 0.26", "P 0.10"], "Bader_charges_e": ["S -0.65"], "one_electron_levels_in_the_gap_eV": {"HSE06": ["1.01: up, filled, 99% on P", "0.08: down, filled, 99% on P", "0.11: down, filled, 99% on P"], "r²SCAN+rVV10 with spin–orbit coupling": ["0.88: filled"]}, "charge_correction_eV": 0.61, "nearest_atoms": ["S -0.88 -0.75 1.02", "P 2.35 -0.35 0.85", "P 0.98 1.50 -0.91", "P -2.44 0.67 1.04", "P -0.85 -1.55 -0.97", "P -4.12 -0.76 0.98", "P 4.16 0.82 0.87", "P -2.34 1.52 -1.03", "P -0.68 2.95 -1.02", "P 0.85 -2.94 -1.00"]}], "lowest_neutral_shapes_of_the_search": [{"method": "r²SCAN+rVV10, roughly, in the small cell", "above_the_lowest_eV": 0.0, "net_spin_μB": 0, "structure": "One P lies 0.44 Å inwards and 0.80 Å sideways from a site of P, with 3 P at 2.20, 2.28 and 2.35 Å. One S lies 0.24 Å sideways from a site of P, with 2 P at 2.12 and 2.17 Å. A site of P is empty. The sheet bends by 0.2 Å across the cell."}, {"method": "r²SCAN+rVV10, roughly, in the small cell", "above_the_lowest_eV": 0.79, "net_spin_μB": 0, "structure": "One P lies 0.44 Å inwards and 0.85 Å sideways from a site of P, with 1 S at 1.93 Å and 3 P at 2.25 (×2) and 2.46 Å. One S lies 1.22 Å outwards and 1.15 Å sideways from a site of P, with 1 P at 1.93 Å. A site of P is empty, and around it P–P is 2.38 Å, against 3.51 Å in the perfect sheet. A site of P is empty. Of the host's atoms, these have drawn together: P–P from 3.51 to 2.38 Å. The sheet bends by 0.2 Å across the cell."}, {"method": "r²SCAN+rVV10, roughly, in the small cell", "above_the_lowest_eV": 1.04, "net_spin_μB": 0, "structure": "One P lies 0.53 Å inwards and 0.85 Å sideways from a site of P, with 1 S at 2.10 Å and 2 P at 2.22 and 2.25 Å. From it, that site's other neighbours are 1 P at 3.01 Å. One P lies 0.38 Å inwards and 0.92 Å sideways from a site of P, with 3 P at 2.21, 2.26 and 2.40 Å. One S lies 0.14 Å inwards and 1.19 Å sideways from a site of P, with 2 P at 2.10 Å. From it, that site's other neighbours are 1 P at 3.22 Å. A site of P is empty. The sheet bends by 0.4 Å across the cell."}], "run_times": ["r²SCAN+rVV10 single point in our DFT code (48 atoms): 12 s on 4 vCPUs (AMD EPYC).", "r²SCAN+rVV10 rough relaxations of the search, up to eight in turn, in our DFT code, 18 runs (47 atoms): 24 to 856 s each on 4 vCPUs (AMD EPYC 9755).", "relaxations with a learned potential, and not DFT (47 atoms): 7 s on one shared H100.", "r²SCAN+rVV10 single point in our DFT code, 4 runs (143 to 144 atoms): 32 to 156 s each on 16 vCPUs (AMD EPYC, AMD EPYC 9755).", "r²SCAN+rVV10 relaxation in our DFT code, 10 runs (143 atoms): 153 to 812 s each on 16 vCPUs (AMD EPYC 9755).", "HSE06 single point in our DFT code (144 atoms): 13 s on one H200.", "HSE06 relaxation in our DFT code, 3 runs (143 atoms): 21 to 25 s each on one H100.", "HSE06 search for a lower electronic state in our DFT code, 2 runs (143 atoms): 31 to 38 s each on one H100.", "r²SCAN+rVV10 search for a lower electronic state in our DFT code, 2 runs (143 atoms): 243 to 309 s each on 16 vCPUs (AMD EPYC 9755).", "screened hybrid single point in our DFT code (144 atoms): 35 s on one H200.", "screened hybrid single point with a search for a lower electronic state in our DFT code, 2 runs (143 atoms): 35 to 88 s each on one H100.", "rev-vdW-DF2 single point in our DFT code (144 atoms): 20 s on 16 vCPUs (AMD EPYC).", "rev-vdW-DF2 relaxation with a search for a lower electronic state in our DFT code, 2 runs (143 atoms): 174 to 447 s each on 16 vCPUs (AMD EPYC 9755).", "r²SCAN+rVV10 spin–orbit single point in our DFT code (144 atoms): 10 s on one H100.", "r²SCAN+rVV10 spin–orbit single point with a search for a lower electronic state in our DFT code, 2 runs (143 atoms): 12 to 25 s each on one H100."]}